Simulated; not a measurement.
{"material": "amorphous Si₈₅Sr₁₅ oxynitride with 52% N", "nominal_atomic_percent": {"N": 30.93, "O": 28.55, "Si": 34.44, "Sr": 6.08}, "how_its_cells_were_made": "The learned potential PET-MAD-S 1.6 cooled 6 melts of about 99 atoms (starting temperature 3800 to 4200 K) at 84 to 93 K/ps, with its pressure corrected to DFT's, to 45% of their starting temperature, and then to 300 K in a few ps. VASP, in r²SCAN+rVV10 without spin, then relaxed each glass's atoms and volume at 0 K. Springs kept the hot anions from pairing. So fast a quench leaves more disorder than a real glass has, and the composition may really crystallise or unmix.", "cell": "Number 6 of 6. One cell's values scatter about the glass's.", "atoms_in_the_cell": {"N": 32, "O": 30, "Si": 36, "Sr": 6}, "structure": {"method": "A learned potential's quench, last relaxed in r²SCAN+rVV10 by our DFT code.", "cubic_cell_side_angstrom": 11.229, "positions_angstrom": {"N": [[8.84, 1.34, 1.5], [6.73, 11.07, 0.02], [4.14, 8.86, 4.83], [9.74, 7.22, 8.76], [4.84, 1.64, 9.58], [9.06, 7.28, 4.97], [1.11, 7.14, 2.37], [2.13, 2.95, 10.46], [10.85, 4.93, 3.94], [0.34, 7.05, 5.22], [4.52, 4.22, 10.66], [4.53, 7.0, 10.57], [6.45, 8.78, 6.6], [6.32, 5.73, 0.97], [2.25, 9.46, 3.3], [9.2, 4.49, 8.94], [0.32, 0.29, 7.69], [2.51, 5.44, 3.61], [4.13, 7.45, 2.14], [4.35, 1.62, 0.79], [0.35, 0.66, 5.11], [0.67, 9.59, 0.97], [4.93, 10.13, 2.48], [4.89, 1.93, 6.56], [2.33, 5.62, 9.33], [11.07, 9.18, 9.54], [3.15, 0.28, 5.02], [9.66, 3.02, 0.02], [6.31, 6.31, 5.26], [6.46, 8.42, 0.95], [9.76, 5.24, 6.68], [6.17, 8.89, 9.35]], "O": [[0.15, 4.89, 10.66], [2.78, 5.62, 0.83], [10.24, 2.61, 6.7], [0.51, 3.8, 8.31], [0.21, 1.7, 1.7], [10.36, 9.47, 6.04], [1.69, 2.47, 6.15], [7.36, 6.32, 7.77], [2.04, 2.23, 3.46], [8.2, 4.03, 2.18], [10.66, 0.38, 10.75], [6.28, 0.01, 7.97], [8.59, 9.0, 10.62], [5.85, 10.98, 5.1], [8.48, 9.74, 8.19], [5.16, 3.7, 2.12], [4.9, 6.98, 7.77], [6.9, 3.17, 0.17], [6.56, 1.4, 2.29], [1.64, 9.55, 6.11], [1.88, 10.82, 10.14], [9.02, 5.63, 0.35], [4.26, 10.45, 10.63], [4.76, 1.99, 3.88], [7.77, 10.26, 2.36], [10.76, 9.04, 3.45], [3.31, 8.74, 8.93], [6.7, 8.61, 3.92], [3.66, 11.13, 8.06], [7.94, 6.58, 2.82]], "Si": [[5.18, 0.54, 10.88], [7.5, 0.35, 1.48], [4.73, 0.97, 5.21], [3.49, 5.62, 10.52], [4.76, 7.9, 9.14], [0.36, 1.63, 6.73], [0.4, 10.28, 10.64], [3.91, 8.93, 3.04], [1.4, 4.24, 9.63], [1.89, 1.44, 4.83], [10.25, 3.94, 7.66], [5.72, 9.37, 5.2], [7.0, 9.33, 10.81], [3.78, 2.67, 10.52], [8.91, 6.0, 8.05], [5.7, 4.21, 0.61], [6.26, 7.02, 6.8], [7.49, 7.07, 4.33], [0.31, 10.59, 6.32], [5.33, 7.17, 0.85], [6.87, 9.74, 7.98], [9.47, 8.84, 9.16], [0.84, 8.87, 2.46], [8.28, 2.88, 0.99], [4.93, 1.0, 7.95], [10.18, 5.9, 5.19], [6.4, 9.39, 2.37], [10.32, 1.51, 0.58], [2.74, 6.45, 2.26], [2.74, 9.86, 4.96], [9.78, 4.51, 10.52], [5.11, 2.08, 2.29], [7.89, 5.56, 1.59], [10.42, 8.33, 4.88], [3.2, 10.33, 9.38], [0.93, 6.08, 3.85]], "Sr": [[2.31, 0.28, 1.65], [1.1, 7.56, 7.86], [10.14, 2.39, 3.85], [10.92, 7.34, 0.06], [4.4, 4.32, 4.98], [1.39, 3.76, 1.73]]}}, "density": {"method": "The volume that VASP's r²SCAN+rVV10 gave after the learned potential's quench.", "known_error": "It was 4% from the measured density (root mean square) in 45 oxide glasses and dense films.", "g_per_cm3": 2.89}, "thermal_conductivity": {"method": "Calculated by the harmonic theory of Allen and Feldman, in r²SCAN+rVV10 without spin, by our plane-wave PAW DFT code. That relaxed the cell's atoms again at its volume, to 0.003 eV/Å, and found its force constants by perturbation theory, at 500 eV and Γ. They were interpolated to 4×4×4 wavevectors, with the long-ranged forces of the Born charges. A mode's diffusivity sums its couplings to the others by the heat flux, and we gave that sum's delta function a Gaussian's standard deviation of 1.5 meV, which is four spacings of the lower half of the modes. The modes have Bose–Einstein statistics, and the structure is frozen at every temperature. Anharmonicity, the long free paths of sound waves, any electrons' heat and a film's interfaces are left out.", "known_error": "It usually reads low, and it failed its check on films. For about 55 bulk oxide glasses at room temperature, it gave a median 0.8 of the measured value, and 0.65 to 1.1 for eight in ten. About a quarter of those were measured as diffusivities, which we multiplied by our own heat capacities. For 19 oxide and nitride films the median was 0.8 too, but that range was 0.5 to 1.6, and it predicted the changes between one laboratory's films no better than assuming none. In–Zn and In–Ga–Zn oxides read 0.45 to 0.75, and no oxide of Hf or Zr could be checked. Other temperatures are nearly unchecked, and the cold values can be much lower still, as Si₃N₄'s was at 100 K.", "at_300_k_w_per_m_k": 0.879, "along_x_y_and_z_at_300_k_w_per_m_k": [0.898, 0.893, 0.846], "by_temperature_w_per_m_k": {"100 K": 0.365, "150 K": 0.552, "200 K": 0.693, "250 K": 0.799, "300 K": 0.879, "400 K": 0.989, "500 K": 1.06, "600 K": 1.1}}, "dielectric_response": {"method": "Perturbation theory in r²SCAN+rVV10 by our DFT code, on a shifted 2×2×2 mesh, with the ions' part from the harmonic modes at Γ. One soft mode can dominate that part in a cell.", "known_error": "These weren't themselves checked against measurements. In 356 oxide cells both constants were a median 2% above those of a method in VASP, whose static constant erred by about 25% against measured oxides. That one was 1.6 to 1.8 times too high for five of nine films with much La or Zr, and only 0.4 to 0.6 of the four highest measured constants, those of Nb₂O₅, SrTa₂O₆, LaLuO₃ and a bismuth borate.", "electronic_dielectric_constant": 3.01, "static_dielectric_constant": 7.66, "mean_born_charges_e": {"N": -2.15, "O": -1.86, "Si": 3.06, "Sr": 2.43}}, "run_times": ["r²SCAN+rVV10 relaxation, perturbation theory with a field and Allen–Feldman sums in our DFT code (104 atoms): 492 s on 16 vCPUs (AMD EPYC)."]}